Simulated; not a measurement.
{"formula": "BaZn2GaGe", "space_group": "I4mm", "property": "optical response and colour of a metal", "method": {"name": "r²SCAN", "program": "dft", "known_error": "In our tests on 21 metals, its reflectance near 633 nm missed the measured one by 4 percentage points in the median, but by 19 to 28 in copper, TiN and AuAl₂, and in an earlier test by 38 in VN."}, "notes": ["The spectrum is that of independent particles, without local fields or spin–orbit coupling. The free electrons' damping isn't calculated, but taken as 0.1 eV. The transitions between bands are smeared by 0.1 eV, and their lifetimes, which would smooth peaks and dips, are left out.", "A reflectance is a flat surface's at normal incidence, and the colour is that of its mirror reflection in daylight. They and ε are means over polarisations. The film is free-standing and has that mean ε, and the sunlight is AM1.5G. The sphere is far smaller than the wavelength, and a value for a range is a mean over photon energy.", "The lowest plasmon is taken as the first energy at which ε₁ rises through zero with an ε₂ under 2, or under 5 if that zero is sharp. The strongest peak of energy loss can lie far higher. Over 8 eV ε₁ often grazes zero, so the plasmon can be many eV wide, and another zero could have counted. Its energy hasn't been tested against measurement."], "values": {"unscreened_plasma_energy_of_free_electrons_eV": 4.57, "least_unscreened_plasma_energy_over_polarisations_eV": 3.82, "polarisation_of_plasmon_and_onset": "across c", "lowest_plasmon_eV": 11.83, "interband_onset_eV": null, "reflectance_percent": {"450 nm": 54, "550 nm": 49, "633 nm": 47, "650 nm": 47}, "permittivity_at_633_nm": {"ε1": 5.4, "ε2": 17}, "interband_ε2": {"0.5 eV": 38, "0.75 eV": 21, "1 eV": 13, "1.25 eV": 16, "1.5 eV": 17, "2 eV": 17, "3 eV": 18, "5 eV": 6.5}, "colour_CIELAB": {"L*": 76, "a*": 0, "b*": -4, "C*": 4}, "sunlight_absorbed_by_an_opaque_piece_percent": 46, "daylight_through_a_10_nm_film_percent": 23, "width_of_hyperbolic_range_eV": 0.0, "absorption_of_a_small_sphere_in_water_um2_per_um3": {"400 to 700 nm": 12, "700 to 1350 nm": 7.2}, "mean_interband_ε2_from_800_to_2500_nm": 19}, "structure": {"cell": {"a": 4.475, "c": 10.829}, "sites": [["Ba", "2a", 0, 0, 0], ["Zn", "4b", 0, 0.5, 0.2483], ["Ga", "2a", 0, 0, 0.6233], ["Ge", "2a", 0, 0, 0.3794]], "relaxed_in": "r²SCAN", "starting_structure": "a calculated one from the Open Quantum Materials Database"}, "ground_state": {"method": "r²SCAN", "program": "dft", "energy_above_hull_meV_per_atom": 11, "magnetic_order": "none"}, "notes_on_the_results": {"notes": ["The free electrons' plasma energy is 4.57 eV (4.9 across c and 3.8 along c). The plasmon is given for light polarised across c, where the crystal conducts best. That polarisation's ε₁ first rises through zero at 1.30 eV, but with an ε₂ of 11 that is too damped to count as a plasmon. The lowest zero that is sharp, or has little loss, is the plasmon at 11.83 eV.", "Up to 8 eV, the mean ε₂ of the transitions between bands has local peaks of 38 at 0.5 eV and 20 at 2.6 eV. For light polarised across c, the ε₂ of the transitions between bands is already over 1 at 0.3 eV, the lowest energy that is looked at, so no onset is given. A clear window, in which it stays under 1 just above the plasmon, is looked for only where the plasmon lies under 5 eV.", "At 633 nm, by axis, ε is 7.4 + 14i across c and 1.3 + 24i along c. Depending on the polarisation, it reflects 42% across c and 55% along c, a contrast of 13 points.", "Between 0.5 and 5 eV, a small sphere of it in water absorbs with its most prominent peak at 1.24 eV, where its cross-section for each volume is 9.3 μm² per μm³ and ε is −2.2 + 11i for the polarisation that absorbs most. By 5 eV that cross-section has risen further, to 81. The sphere's plasmon needs ε₁ near −3.5 and a small ε₂.", "From 2.17 eV to 2.84 eV, ε₁ is negative for one polarisation and positive for another, and that is the widest of several such stretches. But to count as hyperbolic it has to be larger in size than ε₂ in both, and no such range is 0.05 eV wide. Within that stretch it comes nearest at 2.72 eV, where ε is 2.3 + 21i across c and −1.9 + 19i along c."]}, "run_times": {"this_property": ["r²SCAN single point with independent-particle optics (5 atoms, 576 k-points, 37 empty bands, k·p interpolation between the k-points): 4.0 min on 4 vCPUs (AMD EPYC)."]}}